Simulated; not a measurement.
{"formula": "Gd3IrGa2AlGe2", "space_group": "Amm2", "property": "magnetic ground state among collinear orders", "method": {"name": "r²SCAN", "program": "dft", "known_error": "On compounds whose moments are Gd's in our tests, it told rightly whether a magnet has a net moment or is an antiferromagnet in 74 of 88, and gave a net moment to 14 of the 68 antiferromagnets. Its competing phases and elements may have used any of our builds. Put on one zero, their energies agreed within 0.13 meV per atom in nine of ten, but about one magnetic run in fifty ended in another state."}, "notes": ["The moments are spins alone, and a site's is that within a sphere whose radius is about 0.4 of its atom's shortest bond.", "A label such as Gd1 counts that element's sites, in the structure's order.", "The values with spin–orbit coupling rest on a further run, with no atom moved and the spins started along c. All the others leave it out.", "r²SCAN can choose the wrong magnetic order in a metal."], "caution": "Some of these results are doubtful; see the notes after them.", "structure": {"cell": {"a": 4.241, "b": 12.186, "c": 6.977}, "sites": [["Gd", "2a", 0, 0, 0], ["Gd", "4d", 0, 0.2073, 0.3855], ["Ir", "2a", 0, 0, 0.583], ["Ga", "4e", 0.5, 0.115, 0.7024], ["Al", "2b", 0.5, 0, 0.3653], ["Ge", "4e", 0.5, 0.1646, 0.0923]], "relaxed_in": "r²SCAN", "starting_structure": "a calculated one from the Open Quantum Materials Database"}, "values": {"magnetic_order": "antiferromagnetic", "kind_of_order_is_decided_in_this_method": false, "net_moment_μB_per_formula_unit": 0.0, "site_moments_μB": {"Gd1": [7.08, -7.08], "Gd2": [7.07, -7.07], "Ir": [0.04, -0.04]}, "with_spin_orbit": {"sizes_of_spin_moments_μB": {"Gd": 7.05}}, "without_it_on_the_same_k_points": {"sizes_of_spin_moments_μB": {"Gd": 7.07}}, "list_of_orders": [{"order": "the ground state's order (spins opposed in none of the Gd2–Gd2 pairs at 3.64 Å, none of the Gd1–Gd2 pairs at 3.67 Å and all of the Gd1–Gd1 pairs at 4.23 Å)", "energy_meV_per_magnetic_atom": -4.6}, {"order": "spins opposed in all of the Gd2–Gd2 pairs at 3.64 Å, none of the Gd1–Gd2 pairs at 3.67 Å and all of the Gd1–Gd1 pairs at 4.23 Å", "energy_meV_per_magnetic_atom": -2.4}, {"order": "spins opposed in all of the Gd2–Gd2 pairs at 3.64 Å, all of the Gd1–Gd2 pairs at 3.67 Å and all of the Gd1–Gd1 pairs at 4.23 Å", "energy_meV_per_magnetic_atom": -1.7}, {"order": "parallel spins", "energy_meV_per_magnetic_atom": 0}]}, "ground_state": {"method": "r²SCAN", "program": "dft", "energy_above_hull_meV_per_atom": 9}, "notes_on_the_results": {"notes": ["By their coarse meshes of k-points, the list's energies can be several meV off.", "The magnetic order is undecided, since the lowest states are too close to rank with confidence. One of them has a net moment of 7.2 μB per formula unit, and the values are for another. Spins are parallel out to 3.69 Å, and opposed in all of the Gd1–Gd1 pairs at 4.24 Å and in all of the Gd2–Gd2 pairs at 4.24 Å. The spins form alternating (100) layers, 4.2 Å apart.", "This is the lowest state found from nine collinear starts. The list's distances and energies, per Gd, are from rougher runs with fewer k-points, on the structure relaxed from parallel spins. With the two compared states relaxed and with the full k-points, this state lies 6.8 meV per Gd below parallel spins. The list leaves out further states, from −1.3 up."]}}